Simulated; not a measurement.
{"formula": "ThReB4", "space_group": "Cmmm", "property": "plasma frequency and Fermi velocity", "method": {"name": "r²SCAN", "program": "The DFT code and BoltzTraP2 26.3.1", "known_error": "In our tests on 28 metals, its plasma frequencies missed the measured ones by 13% in the median and were mostly too high, most of all in the magnets Fe and FeSn, at 1.7 and 2.6 times the measured."}, "notes": ["BoltzTraP2 interpolated the bands from 686 irreducible k-points. The sums over the Fermi surface are at 300 K, without spin–orbit coupling. The plasma frequency is Drude's, unscreened. All electrons are taken to have one mean free path λ, which isn't calculated. Correlations that make electrons heavier are left out."], "structure": {"cell": {"a": 7.479, "b": 9.57, "c": 3.739}, "sites": [["Th", "4i", 0, 0.1985, 0], ["Re", "4g", 0.3182, 0, 0], ["B", "4h", 0.1307, 0, 0.5], ["B", "4j", 0, 0.411, 0.5], ["B", "8q", 0.2186, 0.345, 0.5]], "relaxed_in": "r²SCAN", "starting_structure": "a calculated one from the Materials Project"}, "values": {"plasma_frequency_eV": 3.06, "rms_fermi_velocity_1e5_m_per_s": 4.41, "resistivity_times_mean_free_path_1e-16_ohm_m2": 24.8, "lowest_plasma_frequency_eV": 2.52, "highest_plasma_frequency_eV": 3.62, "resistivity_times_mean_free_path_along_best_axis_1e-16_ohm_m2": 17.9, "resistivity_times_mean_free_path_along_worst_axis_1e-16_ohm_m2": 36.7}, "ground_state": {"method": "r²SCAN", "program": "dft", "energy_above_hull_meV_per_atom": 0, "magnetic_order": "none"}, "notes_on_the_results": {"notes": ["The plasma frequency is 3.62 eV along a, 2.93 along c and 2.52 along b, with a root mean square of 3.06. On their own k-mesh, these sums have 0.21 states per eV and atom at the Fermi level.", "The resistivity times λ is 17.9 × 10⁻¹⁶ Ω m² along a, 26.5 along c and 36.7 along b, with a harmonic mean of 24.8."]}, "run_times": {"this_property": ["r²SCAN single point with band energies, 5 runs (12 atoms, 336 k-points): from 7 s (bands at 250 k-points) to 14 s (bands at 686 k-points) on 16 vCPUs (AMD EPYC), summing to 52 s.", "BoltzTraP2, band interpolation and Boltzmann transport, 3 runs (12 atoms, 4 bands): from 4 s (105 irreducible k-points) to 5 s (686 irreducible k-points) on 4 vCPUs (AMD EPYC), summing to 13 s.", "Together these used 15 vCPU-minutes."]}}